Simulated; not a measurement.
{"step": "CCHCHCCHC* → CHCCHCHC* + C*", "face": "Rh(111)", "about": "Part of a network of reactions for the thermal atomic layer deposition of Rh on itself. The slab was cut from the crystal at rev-vdW-DF2's lattice (a = 3.811 Å), and is 6.6 Å thick, with its lowest 50% of atoms held. In rev-vdW-DF2's tests of this slab with Cl, CO and an adatom, a finer k-mesh than the energies' moved an energy of adsorption by up to 0.01 eV (0.6%), a wider cell (where the site was the same) by 0.04 eV (2.1%), and more held layers by 0.06 eV (3.0%), where the percentages are of those energies' mean size. The clean slab has no moment in rev-vdW-DF2, but r²SCAN+rVV10 has a magnetic state that is 3 meV an atom lower, which isn't used.", "method": "Plane-wave PAW DFT in our DFT code. rev-vdW-DF2 made the structures and vibrations, from starts that learned potentials proposed, and r²SCAN+rVV10, optB88-vdW and RPBE are single points on those structures. optB88-vdW is close kin to rev-vdW-DF2, so their agreement shows little, and RPBE has no dispersion, so it binds large fragments too weakly. A star marks what is adsorbed. Each fragment is alone in its cell on a clean face, where a film that grows is crowded and rough. Energies are electronic, with no zero-point energy unless they say so. The slab is Rh64, with its lowest 32 atoms held, in a cell of 1.01 nm² by 25 Å, with a dipole correction. Its k-mesh is 2×2 shifted for structures and 3×3 shifted for energies, which are extrapolated from a Gaussian smearing of 0.2 eV. Each energy had a search for lower electronic states. rev-vdW-DF2's also tested for a magnet, and the other methods have spin only where it found one. Wavenumbers are with the slab held still, so by the reduced mass the stretch of a bond to one of its atoms is too low, by up to about half where that atom is much the lighter. Reactants and products are each at their lowest found, and apart, from runs that aren't among those timed here. Atoms count as bonded within 1.22 times the sum of their covalent radii plus 0.1 Å, and hollows of different stacking aren't told apart.", "search": "The learned potential PET-MAD began 18 scans and 40 guesses with the bonds half made, and refined the lowest, which it also tried at 24 other places. Another learned potential climbed from 32 copies of the lowest tops. DFT tried 3 of the lowest paths, and a lower one may exist. Moves between sites and conformers are taken to be faster than the step. One calculator jumped between all these structures, which is the likely cause of any warning on its trajectory's energy.", "known_errors": ["Against 15 barriers of small molecules on Ru, Rh, Ir and NiAl, derived from measurements (three are those of functionals that match molecular beams, one of them RPBE), the mean absolute error was 0.41 eV (46% of the mean size) in rev-vdW-DF2, 0.50 (55%) in r²SCAN+rVV10, 0.35 (39%) in optB88-vdW and 0.16 (18%) in RPBE. On average rev-vdW-DF2 put the 7 from the gas 0.56 eV (77%) too low, the 5 splittings on the surface 0.29 eV (31%) too low and the 3 recombinations 0.28 eV (22%) too high. In rev-vdW-DF2, 29 differences between them of over 0.2 eV (0.87 on average) were 58% off, and 86% had the right sign. So rev-vdW-DF2 missed our pass mark (0.2 eV and 25%, with differences under 50% off and 85% right in sign). RPBE met it. Trends between faces are barely tested. No measured case had a halogen, a precursor or a large ligand, or was on Mo or a silicide.", "A random 162 steps were searched again on PET-MAD alone, about three times as hard and from another seed. In rev-vdW-DF2 its top was over 0.1 eV lower (about 14% of a typical barrier) in 24, and that much higher in 11. Only 10 of the lower ones were converged saddles that lead to the products, and those were at most 0.5 eV lower.", "As a test of the program alone, VASP made r²SCAN+rVV10 single points on the same structures for 1099 steps of smaller fragments without spin. Its barriers differed from our DFT code's by a mean 0.004 eV (0.6% of their mean size), and by at most 0.03."], "outcome": "The top is a saddle that was converged on DFT's forces, with a negative curvature along its mode. DFT relaxations from its two sides gave the structures before and after it. Those could stop at 0.05 eV/Å, so either may be a shelf and no true minimum.", "top_above_the_reactants_eV": {"rev-vdW-DF2": 1.34, "r²SCAN+rVV10": 1.43, "optB88-vdW": 1.23, "RPBE": 1.16, "range": "0.27 eV, 21% of their mean size (0.20 eV without RPBE)"}, "reaction_energy_eV": {"rev-vdW-DF2": 0.24, "r²SCAN+rVV10": 0.23, "optB88-vdW": 0.16, "RPBE": 0.08, "range": "0.16 eV, 90% of their mean size (0.08 eV without RPBE)", "signs": "agree"}, "rates": {"about": "By transition-state theory, at kT/h over the highest in free energy of the top and the two sides, with no tunnelling, diffusion or count of equivalent paths. Where two fragments meet, a constant is per site, and is to be multiplied by both coverages. The adsorbate's atoms vibrate harmonically on a rigid slab, with imaginary modes and those under 50 cm⁻¹ raised to that, which understates the entropy of what is loosely bound.", "°C": [200, 300, 400], "forward": {"rev-vdW-DF2_zero_point_change_to_the_top_eV": -0.05, "rev-vdW-DF2_prefactor_over_the_top_at_300_°C_per_s": "2.3e+13", "log10_rate_constant_per_s": {"rev-vdW-DF2": [-0.4, 2.0, 3.8], "r²SCAN+rVV10": [-1.3, 1.3, 3.1], "optB88-vdW": [0.8, 3.0, 4.6], "RPBE": [1.5, 3.6, 5.1], "range": [2.8, 2.3, 2.0], "range_without_RPBE": [2.1, 1.7, 1.5]}}, "backward": {"rev-vdW-DF2_zero_point_change_to_the_top_eV": -0.01, "rev-vdW-DF2_prefactor_over_the_top_at_300_°C_per_s": "4.5e+12", "log10_rate_constant_per_s": {"rev-vdW-DF2": [1.0, 3.1, 4.5], "r²SCAN+rVV10": [-0.1, 2.2, 3.8], "optB88-vdW": [1.3, 3.3, 4.7], "RPBE": [1.2, 3.3, 4.7], "range": [1.4, 1.1, 0.9], "range_without_RPBE": [1.4, 1.1, 0.9]}}}, "in_rev-vdW-DF2": {"apart": {"CCHCHCCHC*": "C to 3 Rh (×3); C to 1 Rh (×3)", "C*": "C to 3 Rh", "CHCCHCHC*": "C to 3 Rh; C to 1 Rh; C to 2 Rh"}, "along_the_path": {"before": {"eV_against_the_top_on_the_structures_mesh": -1.23, "parting_C1–C2_Å": 1.44, "bonded": "C to 3 Rh (×2); C to 1 Rh (×2)"}, "top": {"eV_against_the_top_on_the_structures_mesh": 0.0, "parting_C1–C2_Å": 2.15, "bonded": "C to 3 Rh (×2); C to 1 Rh (×2)"}, "after": {"eV_against_the_top_on_the_structures_mesh": -0.79, "parting_C1–C2_Å": 3.06, "bonded": "C to 3 Rh (×2); C to 2 Rh (×2)"}}, "at_the_top": {"bonds_to_the_slab_Å": {"C1–Rh(s)": [1.89, 1.89, 1.99], "C2–Rh(s)": [2.02], "C4–Rh(s)": [2.04], "C9–Rh(s)": [1.94, 1.99, 2.03]}, "own_bonds_Å": {"C2–H3": 1.09, "C2–C4": 1.36, "C4–C5": 1.43, "C5–H6": 1.09, "C5–C7": 1.37, "C7–H8": 1.09, "C7–C9": 1.43}, "bader_charge_e": -0.73, "bader_charges_e": {"C1": -0.37, "C2": -0.13, "H3": 0.08, "C4": -0.12, "C5": 0.01, "H6": 0.05, "C7": -0.0, "H8": 0.07, "C9": -0.32}, "work_function_eV": {"clean": 5.43, "with_it": 4.76}, "d_band_centre_of_the_bonded_atoms_when_clean_eV": -1.77, "largest_move_of_a_slab_atom_Å": 0.23, "wavenumbers_cm-1": "275i 100 209 269 377 384 400 415 483 487 527 540 598 702 741 751 886 994 1038 1104 1133 1316 1428 1449 3047 3058 3096", "structure_Å": "C1 0.00 0.00 1.10; C2 -1.39 -1.36 2.02; H3 -1.85 -0.81 2.84; C4 -0.82 -2.60 2.06; C5 -0.73 -3.56 3.10; H6 -1.01 -3.31 4.13; C7 -0.32 -4.81 2.70; H8 -0.24 -5.68 3.36; C9 -0.06 -4.89 1.30; Rh(s) 1.33 -0.86 0.07; Rh(s) -0.09 1.59 0.09; Rh(s) -1.50 -0.81 0.08; Rh(s) -0.12 -3.16 0.23; Rh(s) -1.49 -5.53 0.05; Rh(s) 1.31 -5.51 0.08"}}, "run_times": ["a search for a fragment's poses with the learned potential PET-MAD (73 atoms): 544 s on 16 vCPUs (AMD EPYC).", "a search for a step's saddles with the learned potential PET-MAD (73 atoms): 404 s on 16 vCPUs (AMD EPYC).", "rev-vdW-DF2 search for a saddle and its ends in our DFT code, with the learned potential PET-MAD choosing the steps, 2 runs (73 atoms): 393 to 447 s each on 16 vCPUs (AMD EPYC).", "rev-vdW-DF2 relaxation of a slab in our DFT code (64 atoms): 27 s on 16 vCPUs (AMD EPYC).", "rev-vdW-DF2 single point on a slab in our DFT code, with a search for lower electronic states, 3 runs (64 to 73 atoms): 18 to 420 s each on 16 vCPUs (AMD EPYC).", "r²SCAN+rVV10 single point on a slab in our DFT code, with a search for lower electronic states, 2 runs (64 to 73 atoms): 101 to 210 s each on 16 vCPUs (AMD EPYC).", "optB88-vdW single point on a slab in our DFT code, with a search for lower electronic states, 2 runs (64 to 73 atoms): 40 to 71 s each on 16 vCPUs (AMD EPYC).", "RPBE single point on a slab in our DFT code, with a search for lower electronic states, 2 runs (64 to 73 atoms): 29 to 49 s each on 16 vCPUs (AMD EPYC).", "searches for saddles and their ends with a learned potential, and not DFT (73 atoms): 5 s on one shared H100.", "rev-vdW-DF2 force constants of an adsorbate by finite differences in our DFT code, 2 runs (73 atoms): 373 to 472 s each on 16 vCPUs (AMD EPYC)."]}